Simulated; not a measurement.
{"formula": "NiRhSn2", "space_group": "P-3m1", "property": "orbital make-up of the electronic states", "method": {"name": "r²SCAN, with Löwdin's projections of the states", "program": "our DFT code", "known_error": "In our tests on 61 crystals, our DFT code and VASP agreed within 0.05 eV on a centre and 1 point on a share nine times in ten, but another choice of orbitals often changes a share by 10 to 60% of itself, and typically moves a centre by 0.1 eV, or by 0.3 for an early metal's d and 0.7 for a metal's p."}, "notes": ["Our DFT code projects the states on free atoms' orbitals, made orthogonal by Löwdin's method, and our own script averages over energy, so counts and shares are approximate.", "A shell's centre is the mean energy of the middle 80% of its filled states, over all its element's atoms, and its marks are the means around their 10% and 90% points. Its count includes its share of the bonds, so a formally empty shell has one too.", "Energies are from the Fermi level, and states are counted down to −12 eV, or −17 for Sn 5s and Sn 5p. A shell may have gaps between its marks, so its centre is a mean and needn't be a level. Weight in a distant band can pull a mark far out, and the centre too.", "Densities of states are of both spins, and are converged to about 5%, except beside narrow peaks and in dips. Those at the Fermi level are averaged over about 0.1 eV, so beside a steep edge they take in its tail.", "The rest of the states lies in shells that aren't named, such as most elements' outer s, or in no orbital, as between the atoms. Most metals' empty p shells aren't projected on, so their neighbours' counts and shares take in part of that weight.", "These states are calculated without spin–orbit coupling, which would split Sn 5p."], "values": {"filled_shells": {"Ni 3d": {"electrons_per_atom": 8.9, "centre_eV": -1.95, "lower_mark_eV": -3.3, "upper_mark_eV": -1.0}, "Rh 4d": {"electrons_per_atom": 8.5, "centre_eV": -2.53, "lower_mark_eV": -4.5, "upper_mark_eV": -1.0}, "Sn 5s": {"electrons_per_atom": 1.5, "centre_eV": -7.53, "lower_mark_eV": -9.6, "upper_mark_eV": -3.1}, "Sn 5p": {"electrons_per_atom": 2.5, "centre_eV": -3.29, "lower_mark_eV": -6.8, "upper_mark_eV": -0.8}}, "states_at_the_fermi_level_per_eV_per_atom": 0.43, "mean_states_per_eV_per_atom_in_ranges_from_the_fermi_level": {"−1.5 to 0 eV": 0.88, "−0.3 to 0 eV": 0.45, "0 to 0.3 eV": 0.45, "0 to 1.5 eV": 0.4}, "shares_at_the_fermi_level_percent": {"Sn 5p": 40, "Rh 4d": 25, "Ni 3d": 23, "Sn 5s": 6, "the rest": 6}, "states_at_the_fermi_level_per_eV_per_atom_of_its_element": {"Ni 3d": 0.4, "Rh 4d": 0.43, "Sn 5s": 0.054, "Sn 5p": 0.35}}, "structure": {"cell": {"a": 3.946, "c": 5.361}, "sites": [["Ni", "1a", 0, 0, 0], ["Rh", "1b", 0, 0, 0.5], ["Sn", "2d", "1/3", "2/3", 0.239]], "relaxed_in": "r²SCAN", "starting_structure": "a calculated one, made by putting other elements into a structure from the Materials Project or the Crystallography Open Database and relaxing it with the learned potential PET-OMat"}, "ground_state": {"method": "r²SCAN", "program": "our DFT code", "energy_above_hull_meV_per_atom": 22, "magnetic_order": "none"}, "notes_on_the_results": {"notes": ["Within 1.5 eV of the Fermi level the density of states, per eV and atom and averaged over about 0.1 eV, is highest (1.96) at −1.15 eV. It stays above half of that from −2.73 to −0.98 eV, which reaches beyond those 1.5 eV. Within 1.5 eV of the Fermi level it is lowest (0.29) at the upper end of that range."]}, "run_times": {"this_property": ["Our DFT code, r²SCAN single point with density of states (4 atoms, 700 k-points, 4,332-point k-mesh for the density of states): 23 s on 4 vCPUs (AMD EPYC)."]}}